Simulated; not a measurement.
{"formula": "Ba3SnTa2O9", "space_group": "P-3m1", "property": "relaxed structure and formation energy", "method": {"name": "r²SCAN", "program": "dft", "known_error": "On oxides and halides in our tests, it missed measured formation enthalpies by 0.07 eV per atom and volumes by 1% on average. Its competing phases and elements may have used any of our builds. Put on one zero, their energies agreed within 0.13 meV per atom in nine of ten, but about one magnetic run in fifty ended in another state."}, "notes": ["A learned potential took the relaxation's first steps, and DFT finished it. No distortion of lower symmetry was looked for, except any that an order of spins or orbitals brings, so the crystal may be unstable against one.", "The values with spin–orbit coupling rest on a further run, with no atom moved. All the others leave it out.", "The hull is built from a list of measured and predicted phases of these elements, in the same method. Most of those were relaxed by a learned potential and then loosely by DFT, which in a few left the potential's cell as it was.", "In our tests the cohesive energies of 22 transition metals missed by 0.4 eV per atom on average, and a compound carries its elements' errors in proportion.", "A label such as Ba1 counts that element's sites, in the structure's order.", "Our list of phases has no other structure of this formula, so none was compared.", "The gap in r²SCAN is typically 20 to 30% too narrow, by our tests."], "values": {"formation_energy_eV_per_atom": -2.944, "energy_above_hull_meV_per_atom": 119, "cohesive_energy_eV_per_atom": 6.33, "band_gap_eV": 1.87, "gap_is_direct": true, "least_direct_gap_eV": 1.87, "density_g_per_cm3": 7.43, "volume_Å3_per_atom": 15.43, "magnetic_order": "none", "formation_energy_with_spin_orbit_eV_per_atom": -2.94, "band_gap_with_spin_orbit_eV": 1.78, "least_direct_gap_with_spin_orbit_eV": 1.78, "dimensions_of_bonding": 3, "is_polar": false, "nearest_neighbours_Å": {"Ta–O": 1.91, "Sn–O": 2.38, "Ba–O": 2.89}, "neighbours": {"Ba1": "12 O (6 at 2.89 and 6 at 2.96 Å) [BaO₁₂ cuboctahedron]", "Ba2": "12 O (3 at 2.94, 6 at 2.96 and 3 at 3.39 Å) [BaO₁₂ cuboctahedron]", "Sn": "6 O at 2.38 Å [SnO₆ octahedron, angles 82 to 98°]", "Ta": "6 O (3 at 1.91 and 3 at 2.11 Å) [TaO₆ octahedron, uneven bonds]", "O1": "2 Ta at 2.11 Å (180° apart) and 4 Ba (2 at 2.94 and 2 at 2.96 Å)", "O2": "1 Ta at 1.91 Å, 1 Sn at 2.38 Å (Ta–O–Sn 171°) and 4 Ba (1 at 2.89, 2 at 2.96 and 1 at 3.39 Å)"}, "shortest_distances_of_other_pairs_Å": {"Ba–Ta": 3.61, "Ba–Sn": 3.7}, "lowest_mixture_of_other_formulas": [{"formula": "Ba5Ta4O15", "space_group": "P-3m1", "share_of_atoms": 0.8, "formation_energy_eV_per_atom": -3.315, "structure_is_from": "the Materials Project"}, {"formula": "BaSnO3", "space_group": "Pm-3m", "share_of_atoms": 0.167, "formation_energy_eV_per_atom": -2.463, "structure_is_from": "the Materials Project"}, {"formula": "Sn", "share_of_atoms": 0.033}], "energy_above_that_mixture_meV_per_atom": 119}, "structure": {"cell": {"a": 5.918, "c": 7.633}, "sites": [["Ba", "1a", 0, 0, 0], ["Ba", "2d", "1/3", "2/3", 0.3136], ["Sn", "1b", 0, 0, 0.5], ["Ta", "2d", "1/3", "2/3", 0.8376], ["O", "3e", 0.5, 0, 0], ["O", "6i", 0.1759, 0.8241, 0.704]], "relaxed_in": "r²SCAN", "before_relaxation": {"source": "a calculated one from the Alexandria database", "space_group": "P-3m1", "cell": {"a": 5.986, "c": 7.708}, "sites": [["Ba", "1a", 0, 0, 0], ["Ba", "2d", "1/3", "2/3", 0.3114], ["Sn", "1b", 0, 0, 0.5], ["Ta", "2d", "1/3", "2/3", 0.8372], ["O", "3e", 0.5, 0, 0], ["O", "6i", 0.1762, 0.8238, 0.7037]]}}, "notes_on_the_results": {"notes": ["Through its 12 O, Ba1 shares faces with 6 Ba, 2 Sn and 6 Ta, and corners with 12 Ba. Through its 12 O, Ba2 shares faces with 6 Ba, 3 Sn and 5 Ta, and corners with 12 Ba. Through its 6 O, Sn shares faces with 8 Ba, and corners with 6 Ta. Through its 6 O, Ta shares faces with 8 Ba, and corners with 3 Sn and 3 Ta (Ta–O–Ta 180°).", "The formation energy is relative to bcc Ba, grey Sn, bcc Ta and O₂ molecules.", "No moments survive from a start with parallel spins.", "The band gap is direct, at A."]}, "run_times": {"relaxation_and_ground_state": ["The learned potential PET-MAD, first guess at the structure, which DFT may not use (15 atoms): 14 s on 4 vCPUs (AMD EPYC).", "r²SCAN single point, 3 runs (15 atoms): from 8 s (36 k-points) to 15 s (240 k-points) on 4 vCPUs, summing to 34 s.", "r²SCAN relaxation (15 atoms, 48 k-points, 6 steps): 11 s on 4 vCPUs (AMD EPYC).", "r²SCAN single point with band energies, 2 runs (15 atoms, 48 k-points): 8 s (bands at 6 k-points) and 14 s (bands at 39 k-points) on 4 vCPUs.", "r²SCAN+SOC single point with band energies (15 atoms, 36 k-points, bands at 9 k-points): 8 s on 16 vCPUs (AMD EPYC).", "Together these used 7.5 vCPU-minutes."]}}